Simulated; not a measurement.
{"formula": "CsAg2AuTe2", "space_group": "C2/m", "property": "Bader charges", "method": {"name": "r²SCAN+rVV10, with Bader's analysis of the density", "program": "our DFT code", "known_error": "In our tests on over 100 crystals, our DFT code's and VASP's mean charges of an element differed by 0.01 e in the median, and by about 0.3 e at most, in perchlorates, where our DFT code's match a calculation with all the electrons."}, "notes": ["Sites are numbered by element in the order of the structure's list, and are given only where an element's atoms differ by 0.05 e or more.", "A Bader charge is not an oxidation state: in a salt it's usually smaller, and in an alloy it also counts how the atoms share the space.", "Our own script averages the atoms' charges, and gives any maximum of the density on a bond between two like atoms of a non-metal or metalloid to those atoms.", "The values leave out spin–orbit coupling.", "The remaining notes are on the crystal's structure and ground state.", "r²SCAN+rVV10 puts Cu's and Ag's filled d levels too high, so such a compound's gap is typically 0.6 to 1.1 eV too narrow, and can close.", "With spin–orbit coupling a gap in r²SCAN+rVV10 is usually too narrow, so it needn't be nearer the real one than the gap without."], "caution": "The crystal's structure or ground state is in some doubt; see the notes after the results.", "values": {"mean_charges_e": {"Cs": 0.76, "Ag": 0.16, "Au": -0.22, "Te": -0.43}, "charges_of_unlike_sites_e": {"Te1": -0.37, "Te2": -0.49}, "mean_basin_volumes_Å3": {"Cs": 37.8, "Ag": 20.5, "Au": 24.1, "Te": 37.6}}, "structure": {"cell": {"a": 17.271, "b": 4.673, "c": 9.542, "beta": 112.33}, "sites": [["Cs", "4i", 0.1296, 0, 0.0491], ["Ag", "4i", 0.0884, 0, 0.4145], ["Ag", "4i", 0.4049, 0, 0.3967], ["Au", "4i", 0.305, 0, 0.5833], ["Te", "4i", 0.1972, 0, 0.7186], ["Te", "4i", 0.4797, 0, 0.7494]], "relaxed_in": "r²SCAN+rVV10", "starting_structure": "a calculated one, made by putting other elements into a structure from the Materials Project or the Crystallography Open Database and relaxing it with the learned potential PET-OMat"}, "ground_state": {"method": "r²SCAN+rVV10", "program": "our DFT code", "energy_above_hull_meV_per_atom": 34, "magnetic_order": "none"}, "notes_on_the_results": {"notes": ["The remaining notes are on the crystal's structure and ground state.", "The crystal's relaxation moved far from the starting structure."]}, "run_times": {"this_property": ["Our DFT code, r²SCAN+rVV10 single point with Bader charges (12 atoms, 108 k-points): 22 s on 16 vCPUs (Intel Xeon)."]}}